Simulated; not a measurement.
{"formula": "BaCu2SnSe4", "space_group": "Ama2", "property": "lattice thermal conductivity", "of": {"temperature_K": 600}, "method": {"name": "the phonons' Boltzmann equation with three-phonon, four-phonon and isotope scattering, and wave-like tunnelling between branches, on forces from r²SCAN+rVV10", "program": "The DFT code, phono3py 4.13 and FourPhonon 1.3, with our own scripts for the force constants", "known_error": "In our tests near 300 K, some in PBEsol, crystals that were too anharmonic for this method or had imaginary modes came out at 0.3 to 4 times the measured value."}, "notes": ["An element's sites are numbered in the order in which the structure lists them.", "Wavevectors q are in the reciprocal axes of the conventional cell.", "The values leave out spin–orbit coupling.", "The remaining notes are on the crystal's structure and ground state.", "r²SCAN+rVV10 puts Cu's and Ag's filled d levels too high, so such a compound's gap is typically 0.6 to 1.1 eV too narrow, and can close."], "caution": "Some of these results are doubtful; see the notes after them.", "values": {"conductivity_W_per_m_K": null}, "structure": {"cell": {"a": 11.031, "b": 11.232, "c": 6.745}, "sites": [["Ba", "4a", 0, 0, 0], ["Cu", "8c", 0.1297, 0.2201, 0.404], ["Sn", "4b", 0.25, 0.3514, 0.9044], ["Se", "4b", 0.25, 0.062, 0.253], ["Se", "4b", 0.25, 0.3901, 0.2763], ["Se", "8c", 0.0693, 0.2443, 0.7461]], "relaxed_in": "r²SCAN+rVV10", "starting_structure": "a measured one from the Crystallography Open Database"}, "ground_state": {"method": "r²SCAN+rVV10", "program": "dft", "energy_above_hull_meV_per_atom": 4, "magnetic_order": "none"}, "notes_on_the_results": {"notes": ["The conductivity isn't settled, since in displacements as large as thermal motion's at 600 K the cubic forces are 33.6% of the harmonic ones, and we trust force constants of the lattice at rest only up to 30%. The fitted force constants give no imaginary phonon.", "Its phonons' widths are on average 10.9% of their frequencies, where we trust this perturbation theory only up to 8%. The solution itself came to 0.73 W/(m K), as a mean over directions. That and the figures below may be far off, and count as no values. In our tests, crystals that were too anharmonic mostly came out at 0.4 to 0.9 times their measured conductivities, but CuI at 4 times. The force constants were fitted to the forces in 86 randomly displaced supercells, with Born charges found by perturbation theory with r²SCAN.", "By direction, the solution came to 0.76 W/(m K) along a, 0.60 along b and 0.83 along c.", "The heat capacity is 1.57 MJ/(m³ K). In displacements as large as classical thermal motion's, the cubic forces are 34% of the harmonic ones. The strongest bonds set that figure, which says little of a loosely held atom. Over all the modes, most of which carry little heat, the phonons' widths are on average 10.9% of their frequencies. Four-phonon collisions make 14% of the scattering of those that carry the heat.", "Half of the heat is carried by phonons below 26 cm⁻¹, and nine tenths below 48, in a spectrum that reaches 247 and whose widest gap runs from 206 to 223. Half is carried by free paths of over 18 nm, in modes that hold 0.36% of the heat capacity. Half is carried by phonons that are faster than 1.9 km/s, and half by those that live longer than 8.0 ps. These medians follow whichever modes still carry the heat, so more scattering can raise them.", "By frequency, 29% of the heat is carried below 20 cm⁻¹, and from there, in steps of 10 cm⁻¹, the shares are 30, 21, 11, 2 and 2%, with 4% above 70. By branch, counted from the lowest at each wavevector, the first 6 carry 25, 32, 28, 4, 3 and 0%, and the other 42 together 7%.", "These are the 8 modes with the largest shares of the heat on this mesh of 450 wavevectors, each with its number of equivalent wavevectors, its frequency, speed and lifetime, and their joint share: branch 3 at q = (0, 0, 1/9), ×2, 22 cm⁻¹, 3.9 km/s, 37 ps, 7.6%; branch 2 at q = (0, 0, 1/9), ×2, 11 cm⁻¹, 2.0 km/s, 67 ps, 3.7%; branch 2 at q = (1/5, 0, 0), ×2, 12 cm⁻¹, 2.0 km/s, 45 ps, 2.9%; branch 2 at q = (1/5, 1/5, 1/9), ×8, 20 cm⁻¹, 1.9 km/s, 18 ps, 2.8%; branch 3 at q = (1/5, 1/5, 1/9), ×8, 35 cm⁻¹, 3.2 km/s, 5.8 ps, 2.8%; branch 3 at q = (0, 1/5, 1/9), ×4, 27 cm⁻¹, 3.2 km/s, 10 ps, 2.7%; branch 2 at q = (0, 1/5, 0), ×2, 12 cm⁻¹, 1.9 km/s, 44 ps, 2.6%; branch 3 at q = (1/5, 0, 1/9), ×4, 31 cm⁻¹, 3.6 km/s, 7.4 ps, 2.5%. The modes nearest Γ also stand for the longer waves that the mesh misses, so their shares, and those of the lowest frequencies, depend on the mesh.", "It would be 12% higher without four-phonon scattering, the same with one isotope of each element, and the same by relaxation times. Tunnelling between modes gives 27% of it, or 0.19 W/(m K), which is left out of the shares of the heat above. Our own correction for the longest sound waves, which phono3py's mesh samples poorly, gives 14% of the conductivity. In grains of 100 nm, whose walls scatter every phonon, it is 0.59 W/(m K), or 81% as much. That includes 0.19 W/(m K) of tunnelling, which was calculated again with the walls' scattering added to the modes' widths. Of the heat in those grains, tunnelling aside, half is carried below 31 cm⁻¹ and nine tenths below 52, and the lowest three branches carry 82%. With tunnelling, the conductivity within such a grain is 0.65 W/(m K) along a, 0.51 along b and 0.62 along c. Tunnelling isn't calculated again for the mean values without four-phonon scattering and with one isotope of each element, but is held at 0.19 W/(m K).", "By the fitted force constants, the lowest optical mode at Γ is 50 cm⁻¹, with 71% of its kinetic energy on Ba and 23% on Se (19% on Se3); and the lowest mode of the waves that double the cell, at q = (1/2, 0, 0), is 28 cm⁻¹, with 43% of its kinetic energy on Se (24% on Se3 and 11% on Se1), 25% on Ba, 19% on Cu and 13% on Sn. Under 40 cm⁻¹ the fit can be off by tens of cm⁻¹, and can hide a weak instability. A mode can be low because its atoms are heavy, so these shares needn't show which atom is held most loosely.", "At 600 K its phonons are strongly damped. Heat then also shifts their frequencies, which is left out, and can change the value by a third or more.", "A separate calculation of its harmonic spectrum, by frozen waves, found no imaginary mode at its own wavevectors."]}, "run_times": {"this_property": ["Drawing of randomly displaced supercells: 1 s on 4 vCPUs (Intel Xeon).", "r²SCAN+rVV10 single point, 66 runs: from 28 s (48 atoms, 6 k-points) to 8.2 min (80 atoms, 6 k-points) on 4 vCPUs, summing to 2.1 h.", "r²SCAN+rVV10 single point, 20 runs: from 12 s (48 atoms, 6 k-points) to 57 s (80 atoms, 6 k-points) on 16 vCPUs, summing to 11 min.", "r²SCAN+rVV10 single point, 4 runs: from 3 s (64 atoms, 2×2×2 k-mesh) to 5 s (80 atoms, 6 k-points) on one H100 GPU, summing to 15 s.", "r²SCAN DFPT permittivity and Born charges with their ground state (16 atoms, 75 k-points, 144-point k-mesh for the density and further k-points of its own for the field's response): 19 min on 4 vCPUs (Intel Xeon 6975P-C).", "phono3py and FourPhonon, phonon Boltzmann transport with three-phonon scattering and randomly sampled four-phonon processes, after a fit of force constants to given forces (16 atoms, 450 three-phonon q-points): 3.6 min on 16 vCPUs (AMD EPYC).", "Together these used 14 vCPU-hours and 15 s of an H100."]}}